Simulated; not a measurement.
{"fragment": "Ru(cod)", "formula": "RuC8H12", "abbreviations": {"cod": "1,5-cyclooctadiene, C8H12"}, "face": "Ru(0001)", "about": "Part of a network of reactions for the thermal atomic layer deposition of Ru on itself. The slab was cut from the crystal at rev-vdW-DF2's lattice (a = 2.711, c = 4.276 Å), and is 6.4 Å thick, with its lowest 50% of atoms held. In rev-vdW-DF2's tests of this slab with Cl, CO and an adatom, a finer k-mesh than the energies' moved an energy of adsorption by up to 0.01 eV (0.5%), a wider cell (where the site was the same) by 0.01 eV (0.6%), and more held layers by 0.07 eV (3.3%), where the percentages are of those energies' mean size.", "method": "Plane-wave PAW DFT. rev-vdW-DF2 made the structures and vibrations, from starts that learned potentials proposed, and r²SCAN+rVV10, optB88-vdW and RPBE are single points on those structures. optB88-vdW is close kin to rev-vdW-DF2, so their agreement shows little, and RPBE has no dispersion, so it binds large fragments too weakly. A star marks what is adsorbed. Each fragment is alone in its cell on a clean face, where a film that grows is crowded and rough. Energies are electronic, with no zero-point energy unless they say so. The slab is Ru64, with its lowest 32 atoms held, in a cell of 1.02 nm² by 25 Å, with a dipole correction. Its k-mesh is 2×2 shifted for structures and 3×3 shifted for energies, which are extrapolated from a Gaussian smearing of 0.2 eV. Each energy had a search for lower electronic states. rev-vdW-DF2's also tested for a magnet, and the other methods have spin only where it found one. Free molecules and solids were relaxed in rev-vdW-DF2 too, in cells and meshes of their own, and each method has one cutoff for them and the slab. Atoms count as bonded within 1.22 times the sum of their covalent radii plus 0.1 Å, and hollows of different stacking aren't told apart. Wavenumbers are with the slab held still, so by the reduced mass the stretch of a bond to one of its atoms is too low, by up to about half where that atom is much the lighter.", "search": "The learned potential PET-MAD relaxed 112 starts, which were made by docking it at random sites. It then tried 96 changes to the lowest. Another learned potential relaxed 144 more starts. DFT relaxed 5 of the proposed structures.", "known_errors": ["Against 9 binding energies of H, O and small molecules on Ru, Rh and Ir, derived from measurements, the mean absolute error was 0.33 eV (29% of the mean size) in rev-vdW-DF2, 0.49 (43%) in r²SCAN+rVV10, 0.33 (29%) in optB88-vdW and 0.29 (25%) in RPBE. In rev-vdW-DF2, all of them were too strong. RPBE's error is mostly that of NH₃ and two alkanes, which it binds too weakly or not at all. In rev-vdW-DF2, 7 differences between them of over 0.2 eV (0.61 on average) were 25% off, and 100% had the right sign. So rev-vdW-DF2 missed our pass mark (0.2 eV and 25%, with differences under 50% off and 85% right in sign). Trends between faces are barely tested. No measured case had a halogen, a precursor or a large ligand, or was on Mo or a compound.", "In all 26 whole reactions that were checked against tabulated enthalpies (of metal halides, carbonyls and RuO₄), all four methods put the way from the gaseous precursor to the film too far uphill, by a mean 1.6 to 1.9 eV a molecule (47% to 57% of the mean size). Their spread doesn't show this error, and how it's shared among the steps is unknown.", "A random 75 early fragments were searched again, about three times as hard and from another seed. In rev-vdW-DF2 that found a state over 0.1 eV lower (3% of a mean formation energy) in 6 of them, by at most 0.8 eV. The larger ones among them had had about 50 to 65 starts on PET-MAD, where later ones have 112."], "first_starts_that_became_something_else_on_PET-MAD": {"RuH(cyclo[CH2CH2CHCHCH2CHCHCH])*": 6, "Ru([CH]1[CH2][CH2][CH]2[CH][CH2][CH2][CH]12)*": 5, "RuH(cyclo[CCH2CH2CHCHCH2CH2CH])*": 3, "Ru(cyclo[CCH2CH2CHCHCH2CH2CH])* + H*": 2, "others": 1}, "formation_energy_eV": {"reaction": "Ru(solid) + 8 CH4(g) → Ru(cod)* + 10 H2(g)", "rev-vdW-DF2": 7.3, "r²SCAN+rVV10": 8.0, "optB88-vdW": 7.24, "RPBE": 9.79, "range": "2.55 eV, 32% of their mean size (0.76 eV without RPBE)", "signs": "agree"}, "in_rev-vdW-DF2": {"bonded": "Ru to 3 Ru", "bonds_to_the_slab_Å": {"Ru1–Ru(s)": [2.39, 2.58, 2.77]}, "own_bonds_Å": {"Ru1–C2": 2.13, "Ru1–C4": 2.16, "C2–C4": 1.43, "C4–C6": 1.52, "C6–C9": 1.54, "Ru1–C12": 2.15, "C9–C12": 1.51, "Ru1–C14": 2.19, "C12–C14": 1.42, "C14–C16": 1.52, "C2–C19": 1.51, "C16–C19": 1.55}, "bader_charge_e": 0.09, "bader_charges_e": {"Ru1": 0.35, "C2": -0.16, "C4": -0.12, "C6": 0.06, "C9": 0.06, "C12": -0.12, "C14": -0.11, "C16": 0.04, "C19": 0.04}, "work_function_eV": {"clean": 5.3, "with_it": 4.18}, "d_band_centre_of_the_bonded_atoms_when_clean_eV": -1.46, "largest_move_of_a_slab_atom_Å": 0.13, "wavenumbers_cm-1": "44 47 67 77 103 116 168 189 235 254 298 350 357 413 456 470 530 639 669 742 749 777 806 816 842 857 920 945 958 976 995 1045 1067 1098 1143 1162 1172 1211 1214 1245 1270 1286 1307 1317 1341 1372 1398 1415 1425 1434 1453 2570 2700 2890 2894 2927 2951 2958 2963 2986 2992 3009 3012", "structure_Å": "Ru1 0.00 0.00 1.98; C2 1.98 -0.36 2.68; H3 2.68 -0.97 2.03; C4 1.08 -1.12 3.49; H5 0.95 -2.17 3.21; C6 0.75 -0.75 4.92; H7 0.71 -1.66 5.54; H8 1.56 -0.14 5.35; C9 -0.59 0.00 5.00; H10 -1.41 -0.74 5.03; H11 -0.66 0.59 5.93; C12 -0.81 0.87 3.78; H13 -1.86 1.09 3.56; C14 0.12 1.80 3.22; H15 -0.31 2.67 2.72; C16 1.56 1.98 3.69; H17 1.58 1.97 4.79; H18 1.89 2.98 3.39; C19 2.58 0.95 3.14; H20 3.38 0.77 3.88; H21 3.10 1.41 2.27; Ru(s) -1.02 -0.89 0.01; Ru(s) 0.46 1.62 0.04; Ru(s) 1.83 -0.84 0.08"}, "run_times": ["a search for a fragment's poses with the learned potential PET-MAD (85 atoms): 597 s on 16 vCPUs (Intel Xeon).", "relaxations with a learned potential, and not DFT (85 atoms): 22 s on one shared H100.", "rev-vdW-DF2 relaxation of a slab, 6 runs (64 to 85 atoms): 29 to 4,460 s each on 16 vCPUs (AMD EPYC, Intel Xeon).", "rev-vdW-DF2 single point on a slab, with a search for lower electronic states, 3 runs (64 to 85 atoms): 18 to 501 s each on 16 vCPUs (AMD EPYC).", "r²SCAN+rVV10 single point on a slab, with a search for lower electronic states, 2 runs (64 to 85 atoms): 115 to 181 s each on 16 vCPUs (AMD EPYC).", "optB88-vdW single point on a slab, with a search for lower electronic states, 2 runs (64 to 85 atoms): 35 to 82 s each on 16 vCPUs (AMD EPYC).", "RPBE single point on a slab, with a search for lower electronic states, 2 runs (64 to 85 atoms): 31 to 43 s each on 16 vCPUs (AMD EPYC).", "rev-vdW-DF2 force constants of an adsorbate by finite differences in the DFT code, 4 runs (85 atoms): 446 to 877 s each on 16 vCPUs (AMD EPYC, Intel Xeon)."]}